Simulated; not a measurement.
{"formula": "CaYAu2", "space_group": "P4/mmm", "property": "Mössbauer parameters", "of": {"nucleus": "197Au"}, "method": {"name": "r²SCAN", "program": "dft", "known_error": "Those of linear gold(I) were 11 to 38% too small, and those of square-planar gold(III) up to 1.9 mm/s off, most of all where the measured one is near zero."}, "notes": ["Spin–orbit coupling is left out, which can move the gradients at and beside Au. In our tests it moved some heavy elements' by next to nothing, and Bi's in Bi₂Se₃ by over half.", "The line was fitted to shifts from −1.47 to +2.45 mm/s, so one outside that range may be further off."], "caution": "The crystal's structure or ground state is in some doubt; see the notes after the results.", "values": {"sites": {"Au": {"isomer_shift_mm_per_s": null, "quadrupole_splitting_mm_per_s": -0.22, "Vzz_1e21_V_per_m2": -2.04, "asymmetry": 0, "Vzz_axis": "along c (towards a neighbouring Au)"}}}, "structure": {"cell": {"a": 3.594, "c": 7.253}, "sites": [["Ca", "1a", 0, 0, 0], ["Y", "1b", 0, 0, 0.5], ["Au", "2h", 0.5, 0.5, 0.2706]], "relaxed_in": "r²SCAN", "starting_structure": "a calculated one from the Alexandria database"}, "ground_state": {"method": "r²SCAN", "program": "dft", "energy_above_hull_meV_per_atom": 31, "magnetic_order": "none"}, "notes_on_the_results": {"notes": ["The parameters are for atoms at rest. Velocities are for the γ ray of 77.3 keV. The splitting has the sign of eQVzz, for the ground level's tabulated quadrupole moment Q of +547 mb (Stone, IAEA, INDC(NDS)-0833, 2021).", "At Au the isomer shift comes out as +6.24 mm/s.", "At Au, a coarser mesh of k-points changes the quadrupole splitting by 0.02 mm/s.", "By Löwdin's projections in the DFT code, Au's d orbitals hold 9.64 electrons, and dxy + dx²−y² − (dxz + dyz)/2 − dz² is −0.01, with z along the axis of Vzz. These counts move charge from anions to cations, so they compare only between sites with like neighbours, and to about 0.03 electron. A positive imbalance makes Vzz more positive, but uneven p orbitals, which aren't counted, often outweigh it.", "The isomer shift is against a source in Pt, from the density at the nucleus by a straight line that is fitted to the measured shifts of 12 sites. It misses those by nearly a fifth of their range, so the shift isn't given as a value.", "The remaining notes are on the crystal's structure and ground state.", "Learned potentials relaxed some other structures of this formula and put them higher, and DFT didn't calculate them, so one may still be lower.", "Spin–orbit coupling takes the ground state's density of states at the Fermi level from 0.65 to 0.51 per eV per atom."]}, "run_times": {"this_property": ["r²SCAN single point with electric field gradients (4 atoms, 10,648 k-points): 37 s on 4 vCPUs (AMD EPYC).", "r²SCAN single point with electric field gradients on a coarser k-mesh as a check (4 atoms, 4,096 k-points): 70 s on 4 vCPUs (Intel Xeon).", "r²SCAN single point (4 atoms, 2,250 k-points): 19 s on 4 vCPUs (AMD EPYC).", "Together these used 8.4 vCPU-minutes."]}}